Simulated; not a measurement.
{"formula": "ZrTiCS", "space_group": "P6_3mc", "property": "electric field gradients and quadrupole couplings", "method": {"name": "r²SCAN", "program": "dft", "known_error": "In our tests on 74 crystals, 83 quadrupole couplings of various elements lay typically 10% from the measured ones, and within 25% four times in five, though small ones can be far off."}, "notes": ["The gradients are for atoms at rest. Vzz is the tensor's principal value of largest size. A coupling is the size of eQVzz/h, for the isotope's tabulated quadrupole moment Q (Stone, IAEA, INDC(NDS)-0833, 2021)."], "caution": "Some of these results are doubtful; see the notes after them.", "structure": {"cell": {"a": 3.323, "c": 11.706}, "sites": [["Zr", "2b", "1/3", "2/3", 0], ["Ti", "2b", "1/3", "2/3", 0.3005], ["C", "2a", 0, 0, 0.3911], ["S", "2b", "1/3", "2/3", 0.6577]], "relaxed_in": "r²SCAN", "starting_structure": "a calculated one from the Open Quantum Materials Database"}, "values": {"sites": {"Zr": {"Vzz_1e21_V_per_m2": 0.67, "asymmetry": 0.0, "isotope": "91Zr", "quadrupole_coupling_size_MHz": 2.84, "highest_NQR_line_MHz": 0.852}, "Ti": {"Vzz_1e21_V_per_m2": 0.39, "asymmetry": 0.0, "Vzz_axis": "along c", "isotope": "49Ti", "quadrupole_coupling_size_MHz": 2.3, "highest_NQR_line_MHz": 0.494}, "C": {"Vzz_1e21_V_per_m2": 0.44, "asymmetry": 0.0}, "S": {"Vzz_1e21_V_per_m2": 2.42, "asymmetry": 0.0, "isotope": "33S", "quadrupole_coupling_size_MHz": 4.06, "highest_NQR_line_MHz": 2.03}}}, "ground_state": {"method": "r²SCAN", "program": "dft", "energy_above_hull_meV_per_atom": 33, "magnetic_order": "none"}, "notes_on_the_results": {"notes": ["At Zr, C and S, a coarser mesh of k-points may change the gradient by up to a quarter, or by 0.04 × 10²¹ V/m² where it is small."]}, "run_times": {"this_property": ["r²SCAN single point with electric field gradients (8 atoms, 4,375 k-points): 13 s on 16 vCPUs (AMD EPYC).", "r²SCAN single point with electric field gradients (8 atoms, 2,166 k-points): 28 s on 4 vCPUs (Intel Xeon).", "Together these used 5.3 vCPU-minutes."]}}